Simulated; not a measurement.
{"formula": "Ra4Pd", "space_group": "P2/m", "property": "relaxed structure and formation energy", "method": {"name": "r²SCAN+rVV10", "program": "dft", "known_error": "On crystals of molecules or chains in our tests, it missed measured formation enthalpies by 0.07 eV per atom and volumes by 3% on average."}, "notes": ["A learned potential took the relaxation's first steps, and DFT finished it. No distortion of lower symmetry was looked for, except any that an order of spins or orbitals brings, so the crystal may be unstable against one.", "The values with spin–orbit coupling rest on a further run, with no atom moved. All the others leave it out.", "The hull is built from a list of measured and predicted phases of these elements, in the same method. Most of those were relaxed by a learned potential and then loosely by DFT, which in a few left the potential's cell as it was.", "In our tests the cohesive energies of 22 transition metals missed by 0.4 eV per atom on average, and a compound carries its elements' errors in proportion.", "The states at the Fermi level are averaged over about 0.1 eV.", "A label such as Ra1 counts that element's sites, in the structure's order.", "Nearly all the compounds of Ra from which the hull is built are copies of like elements' compounds, so a missing competing phase is likelier than usual.", "Radium has no stable isotope, so this crystal is radioactive."], "structure": {"cell": {"a": 7.706, "b": 4.757, "c": 7.897, "beta": 91.91}, "sites": [["Ra", "2m", 0.2563, 0, 0.6919], ["Ra", "2n", 0.2245, 0.5, 0.1781], ["Pd", "1a", 0, 0, 0]], "relaxed_in": "r²SCAN+rVV10", "before_relaxation": {"source": "a guess, made by putting other elements into another crystal's structure, with its cell estimated from like compounds, by learned potentials and a fit to DFT's volumes", "space_group": "P2/m", "cell": {"a": 8.098, "b": 4.958, "c": 8.35, "beta": 90.18}, "sites": [["Ra", "2m", 0.2433, 0, 0.6809], ["Ra", "2n", 0.231, 0.5, 0.1606], ["Pd", "1a", 0, 0, 0]]}}, "values": {"formation_energy_eV_per_atom": -0.233, "energy_above_hull_meV_per_atom": 0, "cohesive_energy_eV_per_atom": 2.46, "band_gap_eV": 0.0, "states_at_fermi_level_per_eV_per_atom": 0.57, "unenhanced_sommerfeld_coefficient_mJ_per_K2_per_mol_of_atoms": 1.34, "density_g_per_cm3": 5.8, "volume_Å3_per_atom": 57.87, "magnetic_order": "none", "formation_energy_with_spin_orbit_eV_per_atom": -0.236, "band_gap_with_spin_orbit_eV": 0.0, "states_at_fermi_level_with_spin_orbit_per_eV_per_atom": 0.53, "dimensions_of_bonding": 1, "is_polar": false, "nearest_neighbours_Å": {"Ra–Pd": 3.18}, "neighbours": {"Ra1": "1 Pd at 3.18 Å", "Ra2": "2 Pd at 3.24 Å (95° apart)", "Pd": "6 Ra (2 at 3.18 and 4 at 3.24 Å) [octahedron, angles 85 to 95°]"}, "lowest_mixture_of_other_formulas": [{"formula": "Ra6Pd", "space_group": "Pnma", "share_of_atoms": 0.7, "formation_energy_eV_per_atom": -0.168, "structure_is_by_analogy": true}, {"formula": "Ra2Pd", "space_group": "R3m", "share_of_atoms": 0.3, "formation_energy_eV_per_atom": -0.365, "structure_is_by_analogy": true}], "energy_above_that_mixture_meV_per_atom": -6}, "notes_on_the_results": {"notes": ["The strongest bonds, judged by their lengths, form chains, and the shortest contact between those is Ra–Ra at 4.70 Å.", "The formation energy is relative to bcc Ra and fcc Pd (ferromagnetic in r²SCAN+rVV10, unlike the real metal; the moments lower that metal by about 10 meV per Pd atom).", "Another structure of this formula, one built by analogy with a form of Sr₄Pd, in space group I4/mmm, lies 13 meV per atom above the crystal.", "The relaxed crystal is itself among the listed phases, one built by analogy with a form of Ba₄Pd.", "No moments survive from a start with parallel spins."]}, "run_times": {"relaxation_and_ground_state": ["The learned potential PET-MAD, first guess at the structure, which DFT may not use (5 atoms): 11 s on 4 vCPUs (AMD EPYC).", "r²SCAN+rVV10 single point, 3 runs (5 atoms): from 35 s (120 k-points, light settings) to 2.2 min (32 k-points, spin-polarised) on 4 vCPUs (Intel Xeon), summing to 4.4 min.", "r²SCAN+rVV10 relaxation, 2 runs (5 atoms): 3.9 min (320 k-points, 10 steps) and 4.8 min (128 k-points, 18 steps) on 16 vCPUs (Intel Xeon).", "r²SCAN+rVV10 single point with band energies (5 atoms, 168 k-points, bands at 224 k-points): 38 s on 16 vCPUs (Intel Xeon).", "r²SCAN+rVV10 single point with density of states (5 atoms, 64 k-points, 512-point k-mesh for the density of states): 23 s on 16 vCPUs (Intel Xeon).", "r²SCAN+rVV10+SOC single point with density of states (5 atoms, 64 k-points, 512-point k-mesh for the density of states): 3.0 min on 16 vCPUs (Intel Xeon).", "Together these used 3.7 vCPU-hours."]}}